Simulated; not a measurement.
{"formula": "Co2Ni6Rh", "space_group": "C2/m", "property": "orbital make-up of the electronic states", "method": {"name": "r²SCAN, with Löwdin's projections of the states", "program": "our DFT code", "known_error": "In our tests on 61 crystals, our DFT code and VASP agreed within 0.05 eV on a centre and 1 point on a share nine times in ten, but another choice of orbitals often changes a share by 10 to 60% of itself, and typically moves a centre by 0.1 eV, or by 0.3 for an early metal's d and 0.7 for a metal's p."}, "notes": ["Our DFT code projects the states on free atoms' orbitals, made orthogonal by Löwdin's method, and our own script averages over energy, so counts and shares are approximate.", "A shell's centre is the mean energy of the middle 80% of its filled states, over all its element's atoms, and its marks are the means around their 10% and 90% points. Its count includes its share of the bonds, so a formally empty shell has one too.", "Energies are from the Fermi level, and states are counted down to −12 eV. A shell may have gaps between its marks, so its centre is a mean and needn't be a level. Weight in a distant band can pull a mark far out, and the centre too.", "Densities of states are of both spins, and are converged to about 5%, except beside narrow peaks and in dips. Those at the Fermi level are averaged over about 0.1 eV, so beside a steep edge they take in its tail.", "The rest of the states lies in shells that aren't named, such as most elements' outer s, or in no orbital, as between the atoms. Most metals' empty p shells aren't projected on, so their neighbours' counts and shares take in part of that weight.", "The remaining notes are on the crystal's structure and ground state.", "r²SCAN puts the magnetic metals Cr, Fe and Co too low in energy beside many of their compounds, so one that has been made can seem unstable, most of all where that element is among its competing phases.", "r²SCAN can give a metal moments that are too large, or that the real one lacks, and can choose the wrong order."], "caution": "The crystal's structure or ground state is in some doubt; see the notes after the results.", "values": {"filled_shells": {"Co 3d": {"electrons_per_atom": 7.7, "centre_eV": -2.93, "lower_mark_eV": -5.0, "upper_mark_eV": -0.8}, "Ni 3d": {"electrons_per_atom": 8.8, "centre_eV": -2.38, "lower_mark_eV": -4.4, "upper_mark_eV": -0.8}, "Rh 4d": {"electrons_per_atom": 8.4, "centre_eV": -3.38, "lower_mark_eV": -5.5, "upper_mark_eV": -0.9}}, "states_at_the_fermi_level_per_eV_per_atom": 0.93, "mean_states_per_eV_per_atom_in_ranges_from_the_fermi_level": {"−1.5 to 0 eV": 1.54, "−0.3 to 0 eV": 0.9, "0 to 0.3 eV": 0.99, "0 to 1.5 eV": 0.84}, "shares_at_the_fermi_level_percent": {"Ni 3d": 58, "Co 3d": 24, "Rh 4d": 8, "the rest": 9}, "states_at_the_fermi_level_per_eV_per_atom_of_its_element": {"Co 3d": 1.02, "Ni 3d": 0.82, "Rh 4d": 0.7}}, "structure": {"cell": {"a": 7.996, "b": 3.489, "c": 7.55, "beta": 109.51}, "sites": [["Co", "4i", 0.3289, 0, 0.7691], ["Ni", "4i", 0.0004, 0, 0.6632], ["Ni", "4i", 0.3331, 0, 0.1151], ["Ni", "4i", 0.3328, 0, 0.4467], ["Rh", "2a", 0, 0, 0]], "relaxed_in": "r²SCAN", "starting_structure": "a calculated one from the Alexandria database"}, "ground_state": {"method": "r²SCAN", "program": "our DFT code", "energy_above_hull_meV_per_atom": 18, "magnetic_order": "ferromagnetic"}, "notes_on_the_results": {"notes": ["Within 1.5 eV of the Fermi level the density of states, per eV and atom and averaged over about 0.1 eV, is highest (2.61) at −1.35 eV. Within 1.5 eV of the Fermi level it is lowest (0.30) at +1.40 eV.", "The remaining notes are on the crystal's structure and ground state.", "The ground state leaves out spin–orbit coupling, which is strong on Rh, and can change or remove the moments, and with them the order and any gap."]}, "run_times": {"this_property": ["Our DFT code, r²SCAN single point with density of states (9 atoms, 12×12×12 k-mesh, 21×21×21 k-mesh for the density of states, spin-polarised): 5.1 min on 16 vCPUs (AMD EPYC)."]}}